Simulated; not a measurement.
{"series": "The ions of ZrCp₂₋ₙHₙ, in the gas", "what_changes": "the number of Cp ligands that H replaces, n", "about": "These values are gathered from the members' own records, and the series may have further members that aren't given here. A pair of members is compared in the methods that have both. The methods disagree on it if two put it in opposite orders, each by more than any stated margin, and it's otherwise too close to tell if one is within that margin. Signs are counted likewise. A percentage is null where the mean size is within the margin. Agreement between methods doesn't show that they're right.", "quantities": [{"quantity": "the vertical ionisation energy, in eV", "methods_and_checks": ["Single points in PySCF, in a triple-zeta basis with diffuse functions (quadruple zeta for CCSD(T)), on ωB97X-D3(BJ) structures, with a shared spin–orbit shift and, unless the value is vertical, zero-point energy. A member may never have been made. The check that follows covers only the members that are marked as within it. On 24 measured vertical ionisation energies of transition metals' compounds (d⁰ and d¹⁰ halides and oxides, metallocenes and two carbonyls), ωB97M-V is off by a mean of 0.22 eV (2.3%), which passes the limit of 5% that was set beforehand, as do its trends."], "members": [{"member": "ZrCp2", "ωB97M-V": 5.26, "PBE0-D3(BJ)": 5.34, "r²SCAN-D4": 5.42, "B2GP-PLYP-D3(BJ)": 5.27}, {"member": "ZrCpH", "ωB97M-V": 6.05, "PBE0-D3(BJ)": 6.18, "r²SCAN-D4": 6.28, "B2GP-PLYP-D3(BJ)": 6.16, "CCSD(T)": 6.24}, {"member": "ZrH2", "ωB97M-V": 6.93, "PBE0-D3(BJ)": 7.09, "r²SCAN-D4": 7.21, "B2GP-PLYP-D3(BJ)": 7.02, "CCSD(T)": 7.02}], "agreement": {"margin": 0.05, "all methods": {"on_each_member's_sign": {"agree": 3, "disagree": 0}, "on_each_pair's_order": {"agree": 3, "disagree": 0}}, "PBE0-D3(BJ) against ωB97M-V": {"on_each_member's_sign": {"agree": 3, "disagree": 0}, "on_each_pair's_order": {"agree": 3, "disagree": 0}, "mean_difference": 0.123, "mean_absolute_difference_as_percent_of_the_mean_size": 2.0, "mean_absolute_difference_in_changes_between_members_as_percent_of_their_mean_size": 4.8}, "r²SCAN-D4 against ωB97M-V": {"on_each_member's_sign": {"agree": 3, "disagree": 0}, "on_each_pair's_order": {"agree": 3, "disagree": 0}, "mean_difference": 0.223, "mean_absolute_difference_as_percent_of_the_mean_size": 3.7, "mean_absolute_difference_in_changes_between_members_as_percent_of_their_mean_size": 7.2}, "B2GP-PLYP-D3(BJ) against ωB97M-V": {"on_each_member's_sign": {"agree": 3, "disagree": 0}, "on_each_pair's_order": {"agree": 3, "disagree": 0}, "mean_difference": 0.07, "mean_absolute_difference_as_percent_of_the_mean_size": 1.2, "mean_absolute_difference_in_changes_between_members_as_percent_of_their_mean_size": 6.0}, "CCSD(T) against ωB97M-V": {"on_each_member's_sign": {"agree": 2, "disagree": 0}, "on_each_pair's_order": {"agree": 1, "disagree": 0}, "mean_difference": 0.14, "mean_absolute_difference_as_percent_of_the_mean_size": 2.2, "mean_absolute_difference_in_changes_between_members_as_percent_of_their_mean_size": 11.4}}}, {"quantity": "the adiabatic ionisation energy, in eV", "methods_and_checks": ["Single points in PySCF, in a triple-zeta basis with diffuse functions (quadruple zeta for CCSD(T)), on ωB97X-D3(BJ) structures, with a shared spin–orbit shift and, unless the value is vertical, zero-point energy. A member may never have been made. Each ion has the lowest form that any start reached. Other isomers weren't searched for, and may lie lower. The check that follows covers only the members that are marked as within it. On 23 measured adiabatic ionisation energies of transition metals' compounds (small oxides, carbonyls, Cp compounds and three monofluorides), ωB97M-V is off by a mean of 0.22 eV (2.9%), which passes the limit of 5% that was set beforehand, as do its trends."], "members": [{"member": "ZrCp2", "ωB97M-V": 5.2, "PBE0-D3(BJ)": 5.25, "r²SCAN-D4": 5.32, "B2GP-PLYP-D3(BJ)": 5.19}, {"member": "ZrCpH", "ωB97M-V": 5.94, "PBE0-D3(BJ)": 5.96, "r²SCAN-D4": 6.02, "B2GP-PLYP-D3(BJ)": 5.99, "CCSD(T)": 6.04}, {"member": "ZrH2", "ωB97M-V": 6.87, "PBE0-D3(BJ)": 7.03, "r²SCAN-D4": 7.15, "B2GP-PLYP-D3(BJ)": 6.96, "CCSD(T)": 6.97}], "agreement": {"margin": 0.05, "all methods": {"on_each_member's_sign": {"agree": 3, "disagree": 0}, "on_each_pair's_order": {"agree": 3, "disagree": 0}}, "PBE0-D3(BJ) against ωB97M-V": {"on_each_member's_sign": {"agree": 3, "disagree": 0}, "on_each_pair's_order": {"agree": 3, "disagree": 0}, "mean_difference": 0.0767, "mean_absolute_difference_as_percent_of_the_mean_size": 1.3, "mean_absolute_difference_in_changes_between_members_as_percent_of_their_mean_size": 8.4}, "r²SCAN-D4 against ωB97M-V": {"on_each_member's_sign": {"agree": 3, "disagree": 0}, "on_each_pair's_order": {"agree": 3, "disagree": 0}, "mean_difference": 0.16, "mean_absolute_difference_as_percent_of_the_mean_size": 2.7, "mean_absolute_difference_in_changes_between_members_as_percent_of_their_mean_size": 12.0}, "B2GP-PLYP-D3(BJ) against ωB97M-V": {"on_each_member's_sign": {"agree": 3, "disagree": 0}, "on_each_pair's_order": {"agree": 3, "disagree": 0}, "mean_difference": 0.0433, "mean_absolute_difference_as_percent_of_the_mean_size": 0.8, "mean_absolute_difference_in_changes_between_members_as_percent_of_their_mean_size": 6.0}, "CCSD(T) against ωB97M-V": {"on_each_member's_sign": {"agree": 2, "disagree": 0}, "on_each_pair's_order": {"agree": 1, "disagree": 0}, "mean_difference": 0.1, "mean_absolute_difference_as_percent_of_the_mean_size": 1.6, "mean_absolute_difference_in_changes_between_members_as_percent_of_their_mean_size": 0.0}}}, {"quantity": "the adiabatic electron affinity, in eV", "methods_and_checks": ["Single points in PySCF, in a triple-zeta basis with diffuse functions (quadruple zeta for CCSD(T)), on ωB97X-D3(BJ) structures, with a shared spin–orbit shift and, unless the value is vertical, zero-point energy. A member may never have been made. Each ion has the lowest form that any start reached. Other isomers weren't searched for, and may lie lower. The check that follows covers only the members that are marked as within it. On 36 measured adiabatic electron affinities of transition metals' compounds (mostly oxides and carbonyls, with only two halides), ωB97M-V is off by a mean of 0.20 eV (9.8%), which passes the limit of 12% that was set beforehand, as do its trends."], "members": [{"member": "ZrCp2", "ωB97M-V": 0.27, "PBE0-D3(BJ)": 0.43, "r²SCAN-D4": 0.52, "B2GP-PLYP-D3(BJ)": 0.37}, {"member": "ZrCpH", "note": "The methods disagree on the spin of ZrCpH⁻: the doublet is lower in ωB97M-V, by up to 0.03 eV. The relaxed ZrCpH⁻ is taken as the quartet in every method.", "ωB97M-V": 0.45, "PBE0-D3(BJ)": 0.63, "r²SCAN-D4": 0.7, "B2GP-PLYP-D3(BJ)": 0.47, "CCSD(T)": 0.55}, {"member": "ZrH2", "note": "It's within the check. In the reference determinant of B2GP-PLYP-D3(BJ), ZrH2⁻ is a mixture of spins (⟨S²⟩ is 1.32, against 0.75 for a pure doublet), which makes B2GP-PLYP-D3(BJ) less sure.", "ωB97M-V": 0.7, "PBE0-D3(BJ)": 0.61, "r²SCAN-D4": 0.63, "B2GP-PLYP-D3(BJ)": 0.58, "CCSD(T)": 0.86}], "agreement": {"margin": 0.05, "all methods": {"on_each_member's_sign": {"agree": 3, "disagree": 0}, "on_each_pair's_order": {"agree": 2, "disagree": 1}}, "PBE0-D3(BJ) against ωB97M-V": {"on_each_member's_sign": {"agree": 3, "disagree": 0}, "on_each_pair's_order": {"agree": 2, "disagree": 0, "too_close_to_tell": 1}, "mean_difference": 0.0833, "mean_absolute_difference_as_percent_of_the_mean_size": 30.3, "mean_absolute_difference_in_changes_between_members_as_percent_of_their_mean_size": 62.8}, "r²SCAN-D4 against ωB97M-V": {"on_each_member's_sign": {"agree": 3, "disagree": 0}, "on_each_pair's_order": {"agree": 2, "disagree": 1}, "mean_difference": 0.143, "mean_absolute_difference_as_percent_of_the_mean_size": 40.1, "mean_absolute_difference_in_changes_between_members_as_percent_of_their_mean_size": 74.4}, "B2GP-PLYP-D3(BJ) against ωB97M-V": {"on_each_member's_sign": {"agree": 3, "disagree": 0}, "on_each_pair's_order": {"agree": 3, "disagree": 0}, "mean_difference": 0.0, "mean_absolute_difference_as_percent_of_the_mean_size": 16.9, "mean_absolute_difference_in_changes_between_members_as_percent_of_their_mean_size": 51.2}, "CCSD(T) against ωB97M-V": {"on_each_member's_sign": {"agree": 2, "disagree": 0}, "on_each_pair's_order": {"agree": 1, "disagree": 0}, "mean_difference": 0.13, "mean_absolute_difference_as_percent_of_the_mean_size": 22.6, "mean_absolute_difference_in_changes_between_members_as_percent_of_their_mean_size": 24.0}}}, {"quantity": "the peak of the total cross section for ionisation by electrons, in Å²", "methods_and_checks": ["The binary-encounter-Bethe (BEB) model, on PySCF's Hartree–Fock orbitals with its threshold moved to DFT's ionisation energy, or on G₀W₀'s levels from ωB97X-D3(BJ). Both have core potentials beyond Ne. On 1 measured peak cross section of a transition metal's compound, BEB on Hartree–Fock's levels is off by 0.30 Å² (2.0%), but that is too few to judge."], "members": [{"member": "ZrCp2", "BEB on Hartree–Fock's levels": 27.9, "BEB on G₀W₀'s levels": 32.0}, {"member": "ZrCpH", "BEB on Hartree–Fock's levels": 16.7, "BEB on G₀W₀'s levels": 18.7}, {"member": "ZrH2", "BEB on Hartree–Fock's levels": 7.0, "BEB on G₀W₀'s levels": 7.71}], "agreement": {"BEB on G₀W₀'s levels against BEB on Hartree–Fock's levels": {"on_each_member's_sign": {"agree": 3, "disagree": 0}, "on_each_pair's_order": {"agree": 3, "disagree": 0}, "mean_difference": 2.27, "mean_absolute_difference_as_percent_of_the_mean_size": 13.2, "mean_absolute_difference_in_changes_between_members_as_percent_of_their_mean_size": 16.2}}}, {"quantity": "the mean static electronic polarisability, in Å³", "methods_and_checks": ["ωB97M-V without its VV10 term, in PySCF, with all electrons in x2c-TZVPPall and diffuse functions. The polarisability is the electronic part alone, from the dipole in small static fields. The check that follows covers only the members that are marked as within it. On 16 measured polarisabilities (of hydrides, halides, three metallocenes and OsO4), ωB97M-V is off by a mean of 0.31 Å³ (3.6%), which passes the limit of 6% that was set beforehand, as do its trends."], "members": [{"member": "ZrCp2", "ωB97M-V": 23.1}, {"member": "ZrCpH", "ωB97M-V": 18.0}, {"member": "ZrH2", "ωB97M-V": 12.6}]}]}